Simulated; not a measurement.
{"material": "amorphous SiO₂/largely crystalline HfO₂ with an oxide layer of 75% Tb and 25% Pr", "family": "dipole layers between amorphous silica and largely crystalline hafnia", "design": {"dopant": "Pr", "codopant": "Tb", "share": 75}, "added_cations_1e14_per_cm2": {"Pr": 1.81, "Tb": 5.44}, "method": "Learned potentials made this structure. NEP89 quenched the two films, and PET-MAD relaxed them, and then, with every mass set to 25 u, melted the middle of the stack at 5000 K, held it at 3200 K for 4.5 ps, cooled it to 1400 K in 9 ps and then to 100 K, and relaxed it. r²SCAN in our DFT code at 500 eV (PAW, Γ point, dipole correction) then relaxed it for up to 12 steps, towards 0.12 eV/Å. Atoms tagged 0 stayed where the potentials put them, and those tagged 2 moved as one body. The undoped stacks' and crystalline oxides' values were calculated beforehand in our DFT code, with the same PAW files. A threshold shift is the vacuum step of a blank, which is the same stack with a layer of HfO₂, less this stack's. The learned potential is poor for open 4f shells, so it melted La in place of Pr, and only the DFT relaxation tells the two apart. There Pr is trivalent, with its 4f electrons held in the core, so their levels are left out of the gap. The learned potential is poor for open 4f shells, so it melted Y in place of Tb, and only the DFT relaxation tells the two apart. There Tb is trivalent, with its 4f electrons held in the core, so their levels are left out of the gap.", "check_against_measurements": "This method missed its check: for six elements, differences between mean shifts were 0.32 V off, where 0.25 was allowed and predicting no change gives 0.44. That supports a large change's direction, and not its size. The other quantities are unchecked. No measured shift was compared for Pr. No measured shift was compared for Tb.", "limits": "There is no silicon channel, gate metal or fixed charge, and the layer was put at the interface by hand. The potentials have no explicit long-range electrostatics. PET-MAD's energies favour large dipoles more than r²SCAN's do, so it probably exaggerates differences between layers. The slab's free faces can set its gap. The melt's height is fixed by an assumed volume for each oxide, which the added thickness mostly repeats.", "note": "This is one small glass. Its step scatters from glass to glass by 0.6 to 1.2 V, depending on the layer, so only the mean of many is a prediction. A state's shares are as our DFT code divides it among the atoms, and another division would give other shares.", "caution": "Some of these results are doubtful; see the notes after them.", "zero_of_the_shifts": "The blank only adds HfO₂ to HfO₂, which should shift nothing, yet its vacuum step lies 0.26 ± 0.05 V from that of the stack with no layer, for an unknown cause. So the zero of these shifts is unsure by about that much, and those from the blank were mostly more negative than the measured ones.", "threshold_shift_of_all_cells_V": {"mean": -0.464, "standard_error": 0.074, "cells": 128, "mean_from_the_stack_with_no_layer": -0.199}, "r2SCAN": {"vacuum_step_hafnia_less_silica_eV": 0.514, "slab_gap_eV": 4.209, "highest_filled_state_shares": {"Si": 0.0, "O": 0.96, "Hf": 0.04, "Pr": 0.0, "Tb": 0.01}, "lowest_empty_state_shares": {"Si": 0.05, "O": 0.52, "Hf": 0.25, "Pr": 0.05, "Tb": 0.12}, "threshold_shift_V": -0.91, "largest_force_left_eV_per_angstrom": 0.09, "dopants": {"Pr": {"effective_coordination_number": 5.19, "oxygen_bond_angstrom": 2.429, "share_of_its_oxygens_on_Si": 0.56, "share_of_its_oxygens_on_Hf": 0.44}, "Tb": {"effective_coordination_number": 5.42, "oxygen_bond_angstrom": 2.268, "share_of_its_oxygens_on_Si": 0.63, "share_of_its_oxygens_on_Hf": 0.44}}, "Si_O_Si_bridges": 40, "oxygens_on_one_Si": 16, "O_O_bonds": 0}, "structure_from_the_learned_potentials": {"cell_angstrom": [10.5, 10.5, 30.0], "elements": "Si O O Si Si Si Si O O Si Si O Si O O O O O O Si O O Si O O O O Si O Si O Si O O O O O O Si O O O Si O Si O Si Si O Si O Si Si O O Si O O O O O O O Si O Si O O O O O O O O O O Hf O O O O O O Hf Hf O Hf Hf Hf Hf O Hf O O Hf Hf Hf O O O O O O Hf Hf O O O O O O O Hf O O Hf O O O O O Hf O Hf O O O O O O O Hf O Hf O Hf Hf O O O Hf O Hf Hf Pr Tb Tb O Tb O O O O Pr O Tb O O O O Tb O Tb O", "tags": "11100111110010101000110110011010100010101011100001110010100110110111010111121121121111111211121121112122112111212211122121112212122112112111221111111111111111111111", "positions_angstrom": [[0.691, 1.315, 14.45], [4.4, 4.586, 10.891], [3.495, 8.92, 11.835], [3.596, 3.694, 6.476], [5.059, 10.08, 8.296], [5.494, 6.763, 14.454], [8.957, 6.254, 12.898], [1.632, 2.549, 14.984], [0.537, 2.117, 11.12], [2.05, 8.047, 11.819], [6.963, 6.134, 8.064], [6.933, 4.547, 8.354], [9.861, 9.495, 10.859], [4.485, 0.013, 5.086], [5.307, 5.726, 13.2], [4.47, 0.942, 7.6], [5.159, 3.041, 12.913], [0.477, 1.61, 7.743], [4.698, 9.013, 7.149], [1.615, 8.083, 6.935], [1.94, 8.526, 15.767], [10.352, 5.917, 9.223], [4.222, 6.594, 6.429], [8.057, 3.473, 10.633], [7.645, 6.726, 12.023], [10.227, 4.294, 7.086], [6.672, 10.283, 8.463], [4.845, 9.564, 11.187], [9.276, 5.061, 20.009], [5.058, 1.201, 6.083], [7.459, 4.462, 16.864], [3.952, 9.093, 5.685], [9.993, 10.498, 9.581], [4.401, 7.62, 5.149], [2.312, 8.982, 5.726], [0.42, 6.954, 6.863], [1.967, 6.899, 10.658], [8.428, 6.353, 7.361], [4.308, 3.441, 9.649], [5.656, 6.439, 7.172], [0.813, 9.01, 11.365], [4.059, 3.789, 8.024], [5.549, 1.476, 13.098], [3.102, 2.516, 10.292], [7.213, 3.258, 9.305], [4.502, 2.638, 5.632], [7.608, 0.792, 7.564], [0.862, 3.185, 7.56], [8.03, 2.126, 8.435], [7.396, 7.68, 10.732], [9.053, 10.236, 12.047], [0.685, 5.895, 10.611], [9.959, 5.845, 7.602], [2.048, 3.235, 6.46], [8.833, 8.321, 10.364], [10.395, 0.1, 7.997], [6.804, 6.98, 9.43], [1.39, 3.783, 8.987], [3.802, 5.15, 5.828], [4.382, 9.7, 9.666], [5.128, 0.496, 11.853], [8.996, 0.065, 7.135], [3.036, 4.49, 13.424], [4.413, 4.482, 12.567], [0.916, 9.347, 7.736], [1.574, 3.07, 10.424], [5.725, 2.659, 9.666], [7.162, 1.377, 13.309], [6.688, 1.162, 6.248], [10.229, 6.265, 11.873], [2.917, 7.122, 7.344], [5.34, 8.344, 14.088], [3.95, 10.435, 20.903], [1.252, 3.911, 20.299], [3.234, 0.253, 16.27], [6.773, 0.302, 24.914], [5.889, 5.808, 17.193], [9.048, 7.577, 21.083], [8.703, 6.079, 23.274], [6.334, 8.396, 20.947], [4.746, 0.822, 14.356], [9.967, 4.038, 22.533], [4.589, 7.05, 18.496], [8.28, 3.711, 18.813], [8.9, 8.04, 19.016], [10.066, 9.641, 20.118], [4.747, 3.412, 19.119], [5.696, 6.576, 20.144], [0.238, 2.462, 21.507], [5.3, 5.879, 23.783], [8.255, 1.863, 17.786], [5.573, 2.384, 22.042], [5.677, 1.99, 16.567], [3.613, 9.47, 23.742], [6.041, 10.283, 20.121], [10.351, 5.948, 21.821], [7.639, 7.657, 22.568], [3.892, 2.554, 20.792], [0.579, 5.321, 15.221], [9.778, 6.72, 17.77], [6.685, 4.88, 24.758], [0.93, 0.915, 18.212], [0.405, 7.58, 23.038], [5.533, 9.921, 23.723], [2.803, 0.574, 19.257], [4.9, 10.328, 18.468], [7.447, 2.745, 22.824], [6.303, 6.062, 22.022], [7.134, 7.068, 18.624], [3.472, 7.58, 21.222], [2.025, 2.542, 22.658], [9.87, 4.026, 17.592], [2.777, 0.614, 22.486], [6.098, 7.949, 23.894], [10.405, 0.511, 15.618], [5.322, 0.127, 16.534], [4.014, 5.073, 20.138], [6.418, 0.334, 22.106], [4.659, 4.166, 22.76], [6.189, 2.06, 20.022], [3.546, 6.61, 24.286], [2.887, 4.154, 21.678], [7.737, 9.913, 19.142], [9.47, 0.618, 18.824], [8.581, 9.336, 23.185], [9.925, 0.87, 22.629], [3.337, 2.237, 18.22], [8.938, 2.466, 24.863], [6.406, 4.726, 19.212], [1.874, 5.705, 22.251], [4.493, 1.356, 23.31], [0.476, 5.206, 18.757], [9.768, 9.34, 17.599], [8.215, 0.995, 23.744], [2.248, 9.168, 18.621], [10.221, 9.344, 22.047], [8.339, 4.122, 23.959], [4.559, 4.319, 17.243], [1.55, 0.956, 20.773], [9.321, 2.25, 20.061], [2.496, 7.738, 23.041], [1.492, 9.669, 22.79], [2.714, 7.36, 19.329], [1.051, 9.854, 16.911], [7.972, 2.163, 15.633], [0.808, 4.115, 13.53], [3.132, 9.567, 14.195], [6.263, 8.742, 11.308], [9.066, 5.803, 15.901], [1.571, 0.329, 13.567], [7.151, 10.286, 15.772], [8.941, 4.805, 13.611], [4.462, 6.391, 15.657], [7.65, 9.232, 13.861], [9.114, 7.385, 14.061], [8.97, 1.93, 11.801], [0.872, 6.797, 20.084], [6.855, 6.576, 15.386], [2.119, 7.572, 13.345], [1.31, 4.498, 11.246], [2.278, 6.478, 15.568], [9.974, 2.211, 13.752], [3.542, 2.597, 16.068], [2.073, 6.062, 17.821]]}, "structure_after_r2SCAN": {"cell_angstrom": [10.5, 10.5, 30.0], "elements": "Si O O Si Si Si Si O O Si Si O Si O O O O O O Si O O Si O O O O Si O Si O Si O O O O O O Si O O O Si O Si O Si Si O Si O Si Si O O Si O O O O O O O Si O Si O O O O O O O O O O Hf O O O O O O Hf Hf O Hf Hf Hf Hf O Hf O O Hf Hf Hf O O O O O O Hf Hf O O O O O O O Hf O O Hf O O O O O Hf O Hf O O O O O O O Hf O Hf O Hf Hf O O O Hf O Hf Hf Pr Tb Tb O Tb O O O O Pr O Tb O O O O Tb O Tb O", "tags": "11100111110010101000110110011010100010101011100001110010100110110111010111121121121111111211121121112122112111212211122121112212122112112111221111111111111111111111", "positions_angstrom": [[0.62, 1.32, 14.388], [4.397, 4.63, 10.844], [3.482, 9.002, 11.799], [3.596, 3.694, 6.476], [5.059, 10.08, 8.296], [5.53, 6.867, 14.32], [9.027, 6.339, 12.846], [1.6, 2.538, 14.859], [0.567, 2.275, 11.243], [2.067, 8.094, 11.751], [6.963, 6.134, 8.064], [6.933, 4.547, 8.354], [9.853, 9.509, 10.825], [4.485, 0.013, 5.086], [5.33, 5.809, 13.084], [4.47, 0.942, 7.6], [5.216, 3.114, 12.83], [0.477, 1.61, 7.743], [4.698, 9.013, 7.149], [1.615, 8.083, 6.935], [1.921, 8.554, 15.654], [10.371, 5.931, 9.199], [4.222, 6.594, 6.429], [8.062, 3.513, 10.612], [7.7, 6.876, 12.021], [10.227, 4.294, 7.086], [6.672, 10.283, 8.463], [4.843, 9.619, 11.16], [9.266, 5.099, 19.886], [5.058, 1.201, 6.083], [7.437, 4.495, 16.692], [3.952, 9.093, 5.685], [10.025, 10.566, 9.591], [4.401, 7.62, 5.149], [2.312, 8.982, 5.726], [0.42, 6.954, 6.863], [2.007, 7.001, 10.534], [8.428, 6.353, 7.361], [4.319, 3.458, 9.646], [5.656, 6.439, 7.172], [0.799, 9.031, 11.326], [4.059, 3.789, 8.024], [5.541, 1.538, 13.025], [3.116, 2.539, 10.296], [7.213, 3.266, 9.301], [4.502, 2.638, 5.632], [7.608, 0.792, 7.564], [0.862, 3.185, 7.56], [8.03, 2.126, 8.435], [7.404, 7.752, 10.688], [9.02, 10.216, 12.01], [0.746, 5.972, 10.557], [9.959, 5.845, 7.602], [2.048, 3.235, 6.46], [8.829, 8.375, 10.234], [10.395, 0.1, 7.997], [6.8, 6.974, 9.431], [1.39, 3.783, 8.987], [3.802, 5.15, 5.828], [4.354, 9.698, 9.64], [5.116, 0.575, 11.769], [8.996, 0.065, 7.135], [3.09, 4.502, 13.432], [4.436, 4.541, 12.526], [0.916, 9.347, 7.736], [1.612, 3.144, 10.447], [5.729, 2.663, 9.658], [7.146, 1.4, 13.243], [6.688, 1.162, 6.248], [10.273, 6.355, 11.792], [2.917, 7.122, 7.344], [5.396, 8.44, 13.924], [3.979, 10.514, 20.771], [1.262, 3.971, 20.175], [3.223, 0.294, 16.172], [6.788, 0.367, 24.779], [5.907, 5.886, 17.047], [9.065, 7.626, 20.957], [8.718, 6.144, 23.139], [6.37, 8.461, 20.794], [4.689, 0.936, 14.267], [9.982, 4.103, 22.398], [4.6, 7.124, 18.361], [8.264, 3.746, 18.707], [8.898, 8.105, 18.906], [10.028, 9.722, 20.008], [4.738, 3.489, 18.969], [5.714, 6.643, 20.004], [0.254, 2.517, 21.384], [5.316, 5.944, 23.649], [8.239, 1.921, 17.687], [5.581, 2.461, 21.913], [5.668, 2.09, 16.443], [3.629, 9.535, 23.607], [6.055, 10.358, 19.999], [10.365, 6.007, 21.705], [7.655, 7.722, 22.433], [3.904, 2.622, 20.643], [0.603, 5.295, 15.142], [9.806, 6.78, 17.675], [6.701, 4.945, 24.623], [0.938, 0.953, 18.095], [0.421, 7.645, 22.903], [5.548, 9.986, 23.589], [2.817, 0.651, 19.119], [4.892, 10.433, 18.357], [7.462, 2.81, 22.689], [6.308, 6.129, 21.874], [7.147, 7.121, 18.463], [3.494, 7.648, 21.084], [2.04, 2.607, 22.524], [9.842, 4.096, 17.466], [2.793, 0.679, 22.351], [6.114, 8.014, 23.759], [10.356, 0.536, 15.572], [5.314, 0.229, 16.436], [4.012, 5.147, 19.992], [6.434, 0.399, 21.972], [4.674, 4.231, 22.626], [6.214, 2.145, 19.883], [3.562, 6.675, 24.151], [2.898, 4.219, 21.548], [7.724, 9.976, 18.976], [9.462, 0.676, 18.687], [8.597, 9.401, 23.05], [9.941, 0.935, 22.494], [3.335, 2.316, 18.064], [8.953, 2.531, 24.728], [6.4, 4.791, 19.048], [1.889, 5.77, 22.116], [4.509, 1.421, 23.175], [0.475, 5.25, 18.644], [9.78, 9.362, 17.498], [8.231, 1.06, 23.61], [2.273, 9.213, 18.511], [10.237, 9.409, 21.928], [8.355, 4.186, 23.824], [4.541, 4.424, 17.092], [1.571, 1.019, 20.644], [9.337, 2.299, 19.933], [2.512, 7.803, 22.907], [1.507, 9.734, 22.655], [2.726, 7.396, 19.204], [1.055, 9.868, 16.833], [7.946, 2.245, 15.53], [0.799, 4.105, 13.431], [3.108, 9.634, 14.131], [6.273, 8.818, 11.234], [9.099, 5.83, 15.833], [1.464, 0.314, 13.486], [7.127, 10.377, 15.679], [8.975, 4.867, 13.492], [4.503, 6.52, 15.524], [7.695, 9.228, 13.842], [9.228, 7.446, 14.015], [8.944, 1.934, 11.775], [0.878, 6.845, 19.957], [6.9, 6.692, 15.233], [2.147, 7.562, 13.25], [1.429, 4.617, 11.199], [2.301, 6.493, 15.472], [9.88, 2.235, 13.743], [3.544, 2.709, 15.9], [2.078, 6.088, 17.71]]}, "notes_on_the_results": {"known_limit": "Where our DFT code holds a lanthanide's 4f shell in the core, it uses pslibrary's PAW files with an added f projector. That projector was set by agreement with VASP, so a repeat in VASP isn't wholly independent. "}, "run_times": ["melt and quench of 2 cells with the learned potential PET-MAD, 64 runs (164 atoms): 2,642 to 5,636 s each on 4 vCPUs (AMD EPYC, Intel Xeon).", "r²SCAN relaxation in our DFT code, 128 runs (164 atoms): 145 to 1,518 s each on 16 vCPUs (AMD EPYC, Intel Xeon).", "HSE06 single point in our DFT code, 4 runs (164 atoms): 459 to 726 s each on 16 vCPUs (AMD EPYC)."]}